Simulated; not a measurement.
{"formula": "PbC12N4H10Br2", "space_group": "P-1", "property": "band gap under pressure", "method": {"name": "r²SCAN+rVV10, from cells of slightly less and more volume with the shape and atoms relaxed, at 0 K", "program": "dft", "known_error": "In our tests of r²SCAN on nine mostly stiff crystals without moments, the gap's dE/d ln V was on average 1.0 eV from the measured one and its dE/dP 7 meV per GPa, though a soft crystal's error per GPa can be many times that."}, "notes": ["Its molecules, chains or layers are only weakly bound to one another, so the modulus, and any slope per GPa, is rough.", "The slopes leave out spin–orbit coupling, which can change them."], "caution": "The crystal's structure or ground state is in some doubt; see the notes after the results.", "values": {"gap_slope_with_pressure_meV_per_GPa": -364, "gap_slope_with_log_volume_eV": 2.83, "least_direct_gap_slope_with_log_volume_eV": 3.37, "hydrostatic_bulk_modulus_GPa": 7.8}, "structure": {"cell": {"a": 4.106, "b": 9.303, "c": 10.614, "alpha": 108.6, "beta": 94.8, "gamma": 91.84}, "sites": [["Pb", "1a", 0, 0, 0], ["C", "2i", 0.0389, 0.4074, 0.8062], ["C", "2i", 0.0929, 0.3061, 0.876], ["C", "2i", 0.1729, 0.6383, 0.3114], ["C", "2i", 0.2418, 0.5304, 0.3823], ["C", "2i", 0.2452, 0.8805, 0.2795], ["C", "2i", 0.3155, 0.7867, 0.3551], ["N", "2i", 0.0463, 0.8351, 0.1653], ["N", "2i", 0.4851, 0.5581, 0.4728], ["H", "2i", 0.088, 0.425, 0.3542], ["H", "2i", 0.1579, 0.5209, 0.8421], ["H", "2i", 0.2541, 0.3376, 0.9684], ["H", "2i", 0.3534, 0.9959, 0.3086], ["H", "2i", 0.4804, 0.8258, 0.446], ["Br", "2i", 0.4489, 0.7902, 0.8299]], "relaxed_in": "r²SCAN+rVV10", "starting_structure": "a measured one from the Crystallography Open Database"}, "ground_state": {"method": "r²SCAN+rVV10", "program": "dft", "energy_above_hull_meV_per_atom": 253, "band_gap_eV": 1.76, "band_gap_with_spin_orbit_eV": 1.73, "magnetic_order": "none"}, "notes_on_the_results": {"notes": ["With 2% less and more volume (steps of 0.02 in ln V), and the shape and atoms relaxed, the pressure changes by +0.17 and −0.14 GPa, which is a bulk modulus of 7.8 GPa. Each 1% of volume changes a by 0.33%, b by −0.32% and c by 0.91%, and the angles too.", "The r²SCAN+rVV10 gap changes by −58 meV when squeezed and by +56 meV when stretched, so dE/d ln V is 2.83 eV and dE/dP is −363.9 meV per GPa.", "The least direct gap changes by −69 meV when squeezed and by +66 meV when stretched, so its dE/d ln V is 3.37 eV and its dE/dP is −433.3 meV per GPa.", "The remaining notes are on the crystal's structure and ground state.", "Spin–orbit coupling narrows the gap in r²SCAN+rVV10 little, if at all. In our tests on such compounds of Pb, Bi or Po, that gap was typically 20 to 30% narrower than HSE06's, which may itself be too wide."]}, "run_times": {"this_property": ["r²SCAN+rVV10 relaxation in a fixed cell, 11 runs (29 atoms, 120 k-points): from 16 s (1 step) to 68 s (9 steps) on 16 vCPUs (AMD EPYC), summing to 7.7 min.", "r²SCAN+rVV10 single point with band energies, 3 runs (29 atoms): from 10 s (30 k-points, bands at 64 k-points) to 13 s (30 k-points, bands at 70 k-points) on 16 vCPUs (AMD EPYC), summing to 33 s.", "Together these used 2.2 vCPU-hours."]}}